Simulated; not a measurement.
{"formula": "Y5Re2O12", "space_group": "C2/m", "property": "magnetic ground state among collinear orders", "method": {"name": "r²SCAN", "program": "dft", "known_error": "On insulators without a U in our tests, it told rightly whether a magnet has a net moment or is an antiferromagnet in 124 of 135, missed measured ordered moments by 0.4 μB on average, and gave an order to 9 of 22 that really have none. Its competing phases and elements may have used any of our builds. Put on one zero, their energies agreed within 0.13 meV per atom in nine of ten, but about one magnetic run in fifty ended in another state."}, "notes": ["The moments are spins alone, and a site's is that within a sphere whose radius is about 0.4 of its atom's shortest bond.", "A label such as O4 counts that element's sites, in the structure's order.", "The values with spin–orbit coupling rest on a further run, with no atom moved and the spins started along c. All the others leave it out."], "caution": "Some of these results are doubtful; see the notes after them.", "structure": {"cell": {"a": 12.398, "b": 5.617, "c": 7.503, "beta": 107.91}, "sites": [["Y", "2a", 0, 0, 0], ["Y", "4i", 0.304, 0, 0.1416], ["Y", "4i", 0.3144, 0, 0.6745], ["Re", "4h", 0, 0.2129, 0.5], ["O", "4i", 0.0007, 0, 0.2943], ["O", "4i", 0.4989, 0, 0.324], ["O", "8j", 0.1541, 0.2518, 0.0742], ["O", "8j", 0.164, 0.2521, 0.5831]], "relaxed_in": "r²SCAN", "starting_structure": "a calculated one from the Materials Project"}, "values": {"magnetic_order": "ferromagnetic", "kind_of_order_is_decided_in_this_method": false, "net_moment_μB_per_formula_unit": 1.0, "magnetisation_T": 0.047, "site_moments_μB": {"Re": 0.23, "O4": 0.05}, "with_spin_orbit": {"sizes_of_spin_moments_μB": {"Re": 0.22}, "net_spin_moment_μB_per_formula_unit": 0.96}, "without_it_on_the_same_k_points": {"sizes_of_spin_moments_μB": {"Re": 0.23}, "net_spin_moment_μB_per_formula_unit": 1.0}, "list_of_orders": [{"order": "spins opposed in none of the Re–Re pairs at 2.39 Å, none at 3.23 Å, all at 6.21 Å and all at 7.50 Å", "energy_meV_per_magnetic_atom": -3.8}, {"order": "spins opposed in none of the Re–Re pairs at 2.39 Å, none at 3.23 Å, all at 6.21 Å and none at 7.50 Å", "energy_meV_per_magnetic_atom": -2.6}, {"order": "spins opposed in none of the Re–Re pairs at 2.39 Å, all at 3.23 Å, half at 6.21 Å and none at 7.50 Å", "energy_meV_per_magnetic_atom": -1.9}, {"order": "spins opposed in none of the Re–Re pairs at 2.39 Å, all at 3.23 Å, half at 6.21 Å and all at 7.50 Å", "energy_meV_per_magnetic_atom": -1.8}, {"order": "parallel spins", "energy_meV_per_magnetic_atom": 0}, {"order": "spins opposed in all of the Re–Re pairs at 2.39 Å, none at 3.23 Å, half at 6.21 Å and none at 7.50 Å (0.4 μB on Re)", "energy_meV_per_magnetic_atom": 5.3}]}, "ground_state": {"method": "r²SCAN", "program": "dft", "energy_above_hull_meV_per_atom": 0}, "notes_on_the_results": {"notes": ["By their coarse meshes of k-points, the list's energies can be several meV off.", "The magnetic order is undecided, since the lowest states are too close to rank with confidence. One of them has opposed spins and no net moment, and the values are for another.", "No state is clearly lower than this one, of those found from 13 collinear starts. The list's distances and energies, per Re, are from rougher runs with fewer k-points, on the structure relaxed from parallel spins. With the two compared states relaxed and with the full k-points, the lowest of them lies 0.2 meV per Re below this state, which is too little to count. The list leaves out further states, from +0.1 up.", "In r²SCAN, a gap as narrow as this crystal's is often half the real one, or less."]}}